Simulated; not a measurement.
{"material": "amorphous SiO₂/largely crystalline HfO₂ with an oxide layer of 75% P and 25% Pa", "family": "dipole layers between amorphous silica and largely crystalline hafnia", "design": {"dopant": "P", "codopant": "Pa", "share": 25}, "added_cations_1e14_per_cm2": {"P": 5.44, "Pa": 1.81}, "method": "Learned potentials made this structure. NEP89 quenched the two films, and PET-MAD relaxed them, and then, with every mass set to 25 u, melted the middle of the stack at 5000 K, held it at 3200 K for 4.5 ps, cooled it to 1400 K in 9 ps and then to 100 K, and relaxed it. r²SCAN at 500 eV (PAW, Γ point, dipole correction) then relaxed it for up to 12 steps, towards 0.12 eV/Å. Atoms tagged 0 stayed where the potentials put them, and those tagged 2 moved as one body. The undoped stacks' and crystalline oxides' values were calculated beforehand in the DFT code, with the same PAW files. A threshold shift is the vacuum step of a blank, which is the same stack with a layer of HfO₂, less this stack's. In trials with P alone, no chain of bonds joined the silica to the hafnia in 3 of 16 cells. The shift of such a cell is that of two separate faces with the oxide between them, and not of a bonded gate stack.", "check_against_measurements": "This method missed its check: for six elements, differences between mean shifts were 0.32 V off, where 0.25 was allowed and predicting no change gives 0.44. That supports a large change's direction, and not its size. The other quantities are unchecked. No measured shift was compared for P. No measured shift was compared for Pa.", "limits": "There is no silicon channel, gate metal or fixed charge, and the layer was put at the interface by hand. The potentials have no explicit long-range electrostatics. PET-MAD's energies favour large dipoles more than r²SCAN's do, so it probably exaggerates differences between layers. The slab's free faces can set its gap. The melt's height is fixed by an assumed volume for each oxide, which the added thickness mostly repeats.", "note": "This is one small glass. Its step scatters from glass to glass by 0.6 to 1.2 V, depending on the layer, so only the mean of many is a prediction. A state's shares are as the DFT code divides it among the atoms, and another division would give other shares.", "zero_of_the_shifts": "The blank only adds HfO₂ to HfO₂, which should shift nothing, yet its vacuum step lies 0.26 ± 0.05 V from that of the stack with no layer, for an unknown cause. So the zero of these shifts is unsure by about that much, and those from the blank were mostly more negative than the measured ones.", "threshold_shift_of_all_cells_V": {"mean": -0.594, "standard_error": 0.094, "cells": 126, "mean_from_the_stack_with_no_layer": -0.326}, "r2SCAN": {"vacuum_step_hafnia_less_silica_eV": -0.695, "slab_gap_eV": 2.663, "highest_filled_state_shares": {"O": 0.87, "Si": 0.02, "Hf": 0.01, "P": 0.0, "Pa": 0.1}, "lowest_empty_state_shares": {"O": 0.09, "Si": 0.0, "Hf": 0.0, "P": 0.0, "Pa": 0.91}, "threshold_shift_V": -1.146, "largest_force_left_eV_per_angstrom": 0.061, "dopants": {"P": {"effective_coordination_number": 3.94, "oxygen_bond_angstrom": 1.542, "share_of_its_oxygens_on_Si": 0.21, "share_of_its_oxygens_on_Hf": 0.5}, "Pa": {"effective_coordination_number": 4.49, "oxygen_bond_angstrom": 2.122, "share_of_its_oxygens_on_Si": 0.18, "share_of_its_oxygens_on_Hf": 0.18}}, "Si_O_Si_bridges": 44, "oxygens_on_one_Si": 8, "O_O_bonds": 0}, "structure_from_the_learned_potentials": {"cell_angstrom": [10.5, 10.5, 31.0], "elements": "O Si O Si O O Si Si O Si O Si O O O O Si O O O O Si Si O O O Si O O O O O Si O O O O Si O O O O Si O O Si Si Si O O O Si O O Si O O O O O O Si Si O O O O O Si Si Si Si O Hf O O Hf O O O Hf Hf O O O Hf O Hf O Hf O O Hf O O O O Hf O O O O O Hf Hf O O Hf Hf O O Hf Hf O Hf O O Hf O O O O O O O O Hf O Hf O Hf O O O O O O Hf O O O Hf Hf Hf P Pa O O O O P O O O O O O O P P O O O O P Pa O O O P O O", "tags": "0011100001111100010101111001100101010111011010111111001101100000000000111122222221121211112122221211111121212222222221211112222111221212111121111111111111111111111111111111", "positions_angstrom": [[10.264, 2.8, 5.725], [2.263, 7.018, 7.27], [2.838, 0.548, 12.766], [7.857, 0.159, 12.491], [3.777, 7.473, 11.203], [3.798, 2.827, 8.515], [10.419, 5.594, 7.765], [8.931, 3.667, 6.234], [3.517, 6.931, 6.267], [4.919, 8.434, 11.769], [5.289, 1.709, 10.263], [3.784, 2.234, 10.01], [6.841, 5.423, 12.66], [4.82, 9.752, 10.872], [2.628, 7.058, 8.85], [5.298, 7.05, 8.091], [6.586, 6.3, 8.683], [8.889, 9.468, 12.868], [7.691, 7.498, 8.748], [8.699, 6.638, 10.974], [1.378, 5.684, 7.086], [1.827, 0.937, 11.603], [5.504, 9.734, 14.358], [9.241, 2.586, 10.296], [0.712, 10.267, 11.407], [4.754, 1.205, 6.573], [3.985, 2.627, 6.91], [7.279, 0.122, 10.934], [1.37, 10.052, 14.694], [5.816, 10.239, 8.544], [1.142, 0.468, 6.356], [4.801, 8.707, 13.325], [9.658, 3.0, 8.795], [4.206, 0.016, 14.946], [2.437, 2.69, 6.362], [1.776, 7.786, 13.41], [10.167, 6.987, 8.542], [7.135, 6.388, 11.38], [3.321, 3.254, 11.163], [6.578, 0.156, 13.516], [7.506, 3.908, 5.448], [1.151, 7.943, 10.695], [5.877, 0.202, 10.124], [3.308, 9.922, 7.666], [0.834, 2.181, 11.894], [5.055, 7.336, 6.503], [0.498, 9.318, 10.13], [9.041, 7.497, 9.604], [6.413, 5.639, 10.138], [8.717, 1.556, 12.608], [9.428, 9.002, 9.979], [2.873, 4.572, 11.938], [1.452, 8.335, 6.762], [1.031, 9.946, 8.762], [2.456, 7.039, 10.425], [2.653, 1.086, 10.21], [5.306, 8.948, 6.28], [2.18, 5.524, 10.859], [6.408, 7.798, 11.57], [5.923, 6.235, 5.638], [10.247, 4.506, 8.948], [1.723, 9.815, 7.34], [6.281, 4.722, 6.209], [6.855, 5.044, 7.698], [4.933, 3.802, 6.281], [8.547, 2.899, 7.617], [9.44, 5.187, 6.544], [0.447, 2.175, 8.21], [0.943, 2.064, 6.641], [4.836, 10.209, 7.238], [2.695, 0.479, 14.418], [9.753, 2.523, 11.854], [4.451, 7.275, 16.822], [1.808, 3.225, 16.29], [0.621, 6.492, 25.489], [0.616, 8.934, 25.55], [9.371, 2.546, 25.128], [2.367, 6.542, 23.53], [4.117, 6.491, 25.487], [2.368, 1.294, 23.546], [2.367, 7.788, 25.119], [3.894, 4.143, 20.165], [6.282, 2.474, 19.591], [9.368, 9.266, 23.737], [9.333, 5.503, 19.88], [5.87, 2.546, 25.128], [4.053, 0.079, 21.835], [5.974, 1.371, 21.431], [7.664, 5.518, 21.921], [2.242, 6.795, 21.44], [5.865, 6.546, 23.529], [0.883, 3.894, 17.933], [0.62, 5.129, 24.012], [2.368, 4.012, 23.731], [7.619, 8.934, 25.552], [0.619, 3.691, 25.547], [7.599, 0.098, 21.976], [9.368, 7.79, 25.12], [7.573, 2.612, 21.732], [5.964, 5.006, 20.161], [9.738, 2.937, 20.515], [3.718, 2.568, 18.715], [1.996, 3.164, 20.69], [9.427, 6.812, 21.408], [4.118, 10.381, 24.028], [0.666, 0.527, 21.901], [9.371, 6.542, 23.533], [0.554, 4.311, 19.786], [7.62, 10.382, 24.03], [5.87, 4.017, 23.733], [7.62, 1.249, 25.505], [2.369, 2.544, 25.128], [0.618, 10.381, 24.029], [9.372, 4.012, 23.729], [7.622, 5.128, 24.01], [0.622, 1.247, 25.505], [4.116, 8.932, 25.548], [9.293, 1.188, 21.4], [4.12, 1.246, 25.504], [5.741, 3.92, 14.314], [4.092, 5.385, 21.856], [2.273, 5.497, 19.945], [8.101, 3.379, 18.358], [5.87, 9.27, 23.741], [7.622, 3.691, 25.543], [5.869, 1.298, 23.546], [5.868, 7.788, 25.119], [4.066, 7.897, 21.38], [7.591, 9.486, 19.316], [0.599, 7.879, 21.171], [4.118, 5.128, 24.011], [2.367, 9.267, 23.737], [4.326, 2.606, 21.469], [9.369, 1.293, 23.547], [8.848, 8.128, 15.349], [7.617, 6.494, 25.483], [2.558, 0.489, 19.709], [2.462, 1.472, 21.521], [0.568, 5.411, 21.911], [5.899, 10.272, 20.075], [4.118, 3.689, 25.544], [7.815, 4.02, 20.329], [4.087, 9.444, 20.004], [5.888, 6.644, 21.294], [7.55, 8.029, 16.131], [5.31, 5.107, 16.349], [6.414, 8.893, 15.453], [5.408, 7.745, 19.192], [1.788, 4.51, 13.142], [2.055, 1.398, 17.353], [5.517, 5.145, 13.463], [2.409, 1.982, 14.868], [3.413, 4.403, 16.111], [0.332, 3.944, 15.0], [9.141, 10.469, 19.833], [6.007, 3.096, 17.122], [5.189, 6.285, 14.405], [4.177, 0.082, 18.076], [6.937, 2.375, 18.138], [0.291, 4.674, 13.67], [10.313, 6.087, 13.75], [9.81, 3.97, 12.646], [7.673, 7.859, 20.701], [4.347, 5.065, 12.453], [3.161, 1.175, 18.354], [0.117, 8.479, 13.797], [7.082, 6.562, 16.31], [7.76, 8.606, 17.541], [4.259, 5.592, 18.487], [4.226, 7.147, 18.31], [3.026, 7.926, 18.881], [7.264, 0.932, 17.882]]}, "structure_after_r2SCAN": {"cell_angstrom": [10.5, 10.5, 31.0], "elements": "O Si O Si O O Si Si O Si O Si O O O O Si O O O O Si Si O O O Si O O O O O Si O O O O Si O O O O Si O O Si Si Si O O O Si O O Si O O O O O O Si Si O O O O O Si Si Si Si O Hf O O Hf O O O Hf Hf O O O Hf O Hf O Hf O O Hf O O O O Hf O O O O O Hf Hf O O Hf Hf O O Hf Hf O Hf O O Hf O O O O O O O O Hf O Hf O Hf O O O O O O Hf O O O Hf Hf Hf P Pa O O O O P O O O O O O O P P O O O O P Pa O O O P O O", "tags": "0011100001111100010101111001100101010111011010111111001101100000000000111122222221121211112122221211111121212222222221211112222111221212111121111111111111111111111111111111", "positions_angstrom": [[10.264, 2.8, 5.725], [2.263, 7.018, 7.27], [2.823, 0.796, 12.826], [7.892, 0.188, 12.464], [3.793, 7.51, 11.223], [3.798, 2.827, 8.515], [10.419, 5.594, 7.765], [8.931, 3.667, 6.234], [3.517, 6.931, 6.267], [4.925, 8.475, 11.812], [5.331, 1.726, 10.254], [3.826, 2.262, 10.02], [6.824, 5.392, 12.667], [4.857, 9.772, 10.884], [2.628, 7.058, 8.85], [5.298, 7.05, 8.091], [6.586, 6.3, 8.683], [8.938, 9.519, 12.874], [7.691, 7.498, 8.748], [8.676, 6.623, 10.965], [1.378, 5.684, 7.086], [1.837, 1.007, 11.599], [5.49, 9.892, 14.34], [9.197, 2.621, 10.289], [0.779, 10.29, 11.412], [4.754, 1.205, 6.573], [3.985, 2.627, 6.91], [7.325, 0.125, 10.904], [1.396, 10.245, 14.731], [5.816, 10.239, 8.544], [1.142, 0.468, 6.356], [4.761, 8.838, 13.35], [9.658, 3.0, 8.795], [4.23, 0.212, 14.943], [2.437, 2.69, 6.362], [1.749, 7.959, 13.411], [10.167, 6.987, 8.542], [7.117, 6.385, 11.399], [3.394, 3.305, 11.168], [6.586, 0.232, 13.452], [7.506, 3.908, 5.448], [1.176, 7.954, 10.686], [5.907, 0.214, 10.12], [3.308, 9.922, 7.666], [0.816, 2.245, 11.8], [5.055, 7.336, 6.503], [0.524, 9.33, 10.15], [9.044, 7.499, 9.611], [6.379, 5.665, 10.146], [8.734, 1.595, 12.601], [9.454, 8.997, 10.0], [2.894, 4.592, 11.964], [1.452, 8.335, 6.762], [1.031, 9.946, 8.762], [2.483, 7.061, 10.432], [2.699, 1.117, 10.228], [5.306, 8.948, 6.28], [2.214, 5.551, 10.887], [6.4, 7.792, 11.664], [5.923, 6.235, 5.638], [10.247, 4.506, 8.948], [1.723, 9.815, 7.34], [6.281, 4.722, 6.209], [6.855, 5.044, 7.698], [4.933, 3.802, 6.281], [8.547, 2.899, 7.617], [9.44, 5.187, 6.544], [0.447, 2.175, 8.21], [0.943, 2.064, 6.641], [4.836, 10.209, 7.238], [2.707, 0.707, 14.479], [9.739, 2.578, 11.834], [4.401, 7.677, 16.848], [1.752, 3.519, 16.369], [0.527, 7.06, 25.597], [0.522, 9.502, 25.659], [9.276, 3.114, 25.236], [2.272, 7.109, 23.638], [4.022, 7.059, 25.596], [2.273, 1.862, 23.654], [2.272, 8.355, 25.228], [3.802, 4.639, 20.266], [6.113, 2.939, 19.695], [9.273, 9.834, 23.846], [9.264, 5.989, 19.967], [5.775, 3.114, 25.236], [3.966, 0.588, 21.929], [5.875, 1.851, 21.534], [7.59, 6.036, 22.015], [2.139, 7.27, 21.536], [5.77, 7.113, 23.638], [0.843, 4.33, 17.97], [0.526, 5.697, 24.12], [2.273, 4.58, 23.839], [7.524, 9.502, 25.661], [0.524, 4.259, 25.655], [7.502, 0.628, 22.094], [9.273, 8.358, 25.229], [7.478, 3.119, 21.803], [5.878, 5.511, 20.278], [9.655, 3.437, 20.591], [3.525, 3.044, 18.763], [1.897, 3.667, 20.784], [9.354, 7.315, 21.498], [4.024, 10.949, 24.137], [0.565, 1.05, 22.008], [9.276, 7.11, 23.642], [0.478, 4.787, 19.818], [7.525, 10.95, 24.139], [5.775, 4.585, 23.841], [7.525, 1.817, 25.614], [2.274, 3.112, 25.237], [0.524, 10.949, 24.137], [9.277, 4.58, 23.837], [7.527, 5.696, 24.118], [0.527, 1.815, 25.613], [4.022, 9.5, 25.657], [9.199, 1.698, 21.495], [4.025, 1.814, 25.612], [5.696, 4.089, 14.504], [3.979, 5.891, 21.943], [2.181, 5.994, 20.011], [7.982, 3.792, 18.474], [5.775, 9.838, 23.849], [7.527, 4.259, 25.651], [5.774, 1.866, 23.654], [5.773, 8.356, 25.228], [3.973, 8.382, 21.429], [7.488, 9.98, 19.341], [0.52, 8.38, 21.231], [4.023, 5.696, 24.12], [2.273, 9.835, 23.846], [4.223, 3.104, 21.554], [9.274, 1.861, 23.656], [8.831, 8.31, 15.461], [7.522, 7.062, 25.592], [2.444, 0.951, 19.835], [2.368, 1.98, 21.63], [0.478, 5.938, 22.013], [5.817, 10.715, 20.189], [4.023, 4.257, 25.653], [7.738, 4.526, 20.428], [4.0, 9.926, 20.084], [5.825, 7.158, 21.388], [7.516, 8.304, 16.236], [5.182, 5.486, 16.418], [6.411, 9.119, 15.472], [5.345, 8.222, 19.224], [1.768, 4.503, 13.136], [1.85, 1.754, 17.506], [5.525, 5.226, 13.54], [2.461, 2.193, 15.024], [3.301, 4.784, 16.15], [0.287, 4.082, 15.014], [8.994, 10.978, 19.922], [5.876, 3.551, 17.258], [5.267, 6.464, 14.381], [4.057, 0.571, 18.176], [6.798, 2.816, 18.274], [0.278, 4.75, 13.647], [10.351, 6.182, 13.685], [9.795, 4.012, 12.654], [7.582, 8.358, 20.771], [4.324, 5.102, 12.57], [3.004, 1.624, 18.474], [0.139, 8.605, 13.958], [7.003, 6.861, 16.479], [7.724, 8.995, 17.592], [4.199, 6.05, 18.535], [4.175, 7.612, 18.346], [2.978, 8.402, 18.882], [7.11, 1.37, 18.003]]}, "run_times": ["melt and quench of 2 cells with the learned potential PET-MAD, 64 runs (172 atoms): 2,131 to 17,304 s each on 4 vCPUs (AMD EPYC, Intel Xeon).", "r²SCAN relaxation, 128 runs (172 atoms): 285 to 2,963 s each on 16 vCPUs (AMD EPYC, Intel Xeon).", "HSE06 single point, 4 runs (172 atoms): 396 to 627 s each on 16 vCPUs (AMD EPYC)."]}